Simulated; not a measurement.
{"formula": "CsLiY2O4", "space_group": "Cmcm", "property": "effective masses", "method": {"name": "r²SCAN without spin–orbit coupling or phonons, as the bare bands' conductivity masses, averaged over each edge's carriers at 300 K", "program": "The DFT code and BoltzTraP2 26.3.1", "known_error": "We have no test on bands as narrow as its holes', whose masses depend strongly on the functional, and whose real carriers often hop as small polarons, while in our tests the electrons' masses of 12 semiconductors were 8% off HSE06's."}, "notes": ["A carrier's mass is the harmonic mean over directions.", "The distance to the next band is the least at one k-point, among the states within 0.1 eV of the edge.", "Coordinates of k are in the reciprocal axes of the conventional cell.", "The remaining notes are on the crystal's structure and ground state.", "The gap in r²SCAN is typically 20 to 30% too narrow, by our tests."], "caution": "Some of these results are doubtful; see the notes after them.", "structure": {"cell": {"a": 3.497, "b": 11.867, "c": 11.723}, "sites": [["Cs", "4c", 0, 0.0986, 0.25], ["Li", "4c", 0, 0.8164, 0.25], ["Y", "8f", 0, 0.3641, 0.0582], ["O", "4a", 0, 0, 0], ["O", "4c", 0, 0.3901, 0.25], ["O", "8f", 0, 0.2469, 0.5963]], "relaxed_in": "r²SCAN", "starting_structure": "a calculated one from the Alexandria database"}, "values": {"electron_mass_mₑ": 0.68, "electron_masses_by_direction_mₑ": {"along a": 0.37, "along b": 1.0, "along c": 1.4}, "electron_density_of_states_mass_mₑ": 0.78, "effective_density_of_conduction_states_at_300_K_per_cm3": 1.7e+19, "conduction_bottom_at": "zone-boundary point k = (0, 1, 0)", "distance_to_the_next_conduction_band_eV": 0.21, "hole_mass_mₑ": 5.5, "hole_masses_by_direction_mₑ": {"along c": 2.9, "along a": 6.0, "along b": 32}, "hole_density_of_states_mass_mₑ": 13, "effective_density_of_valence_states_at_300_K_per_cm3": 1.1e+21, "valence_top_at": "near k = (0, 1, 0.33)", "distance_to_the_next_valence_band_eV": 0.0}, "ground_state": {"method": "r²SCAN", "program": "dft", "energy_above_hull_meV_per_atom": 0, "magnetic_order": "none"}, "notes_on_the_results": {"notes": ["A check of the slopes at some points suggests that the interpolation makes the holes about 11% too heavy."]}, "run_times": {"this_property": ["r²SCAN single point with band energies, 6 runs (16 atoms, 48 k-points): from 9 s (bands at 54 k-points) to 24 s (bands at 320 k-points) on 16 vCPUs (Intel Xeon), summing to 1.8 min.", "r²SCAN single point with band energies (16 atoms, 48 k-points, bands at 1 k-point): 12 s on 4 vCPUs (Intel Xeon).", "BoltzTraP2, band interpolation and Boltzmann transport (16 atoms, 9 bands, 769 irreducible k-points): 24 s on 4 vCPUs (AMD EPYC).", "Together these used 30 vCPU-minutes."]}}